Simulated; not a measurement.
{"formula": "Mg3Cu4Ga4", "space_group": "Immm", "property": "electric field gradients and quadrupole couplings", "method": {"name": "r²SCAN", "program": "dft", "known_error": "In our tests on 74 crystals, 83 quadrupole couplings of various elements lay typically 10% from the measured ones, and within 25% four times in five, though small ones can be far off."}, "notes": ["The gradients are for atoms at rest. Vzz is the tensor's principal value of largest size. A coupling is the size of eQVzz/h, for the isotope's tabulated quadrupole moment Q (Stone, IAEA, INDC(NDS)-0833, 2021). A site's number counts its element's sites in the structure's order."], "caution": "Some of these results are doubtful; see the notes after them.", "structure": {"cell": {"a": 3.94, "b": 7.064, "c": 12.665}, "sites": [["Mg", "2a", 0, 0, 0], ["Mg", "4j", 0.5, 0, 0.3819], ["Cu", "4h", 0, 0.1753, 0.5], ["Cu", "4i", 0, 0, 0.2257], ["Ga", "8l", 0, 0.3096, 0.3274]], "relaxed_in": "r²SCAN", "starting_structure": "a calculated one from the Alexandria database"}, "values": {"sites": {"Mg1": {"Vzz_1e21_V_per_m2": 0.42, "asymmetry": 0.9, "isotope": "25Mg", "quadrupole_coupling_size_MHz": 2.04, "highest_NQR_line_MHz": 0.548}, "Mg2": {"Vzz_1e21_V_per_m2": 1.49, "asymmetry": 0.29, "isotope": "25Mg", "quadrupole_coupling_size_MHz": 7.19, "highest_NQR_line_MHz": 2.12}, "Cu1": {"Vzz_1e21_V_per_m2": 3.83, "asymmetry": 0.22, "Vzz_axis": "along a", "isotope": "63Cu", "quadrupole_coupling_size_MHz": 20.4, "highest_NQR_line_MHz": 10.3}, "Cu2": {"Vzz_1e21_V_per_m2": 3.25, "asymmetry": 0.43, "Vzz_axis": "along c", "isotope": "63Cu", "quadrupole_coupling_size_MHz": 17.3, "highest_NQR_line_MHz": 8.91}, "Ga": {"Vzz_1e21_V_per_m2": -3.71, "asymmetry": 0.56, "isotope": "69Ga", "quadrupole_coupling_size_MHz": 15.4, "highest_NQR_line_MHz": 8.06}}}, "ground_state": {"method": "r²SCAN", "program": "dft", "energy_above_hull_meV_per_atom": 97, "magnetic_order": "none"}, "notes_on_the_results": {"notes": ["At Cu2, a coarser mesh of k-points changes the gradient by 6%.", "By Löwdin's projections, Cu1's d orbitals hold 9.79 electrons, and dxy + dx²−y² − (dxz + dyz)/2 − dz² is −0.04, with z along the axis of Vzz; Cu2's d orbitals hold 9.73 electrons, and dxy + dx²−y² − (dxz + dyz)/2 − dz² is −0.06, with z along the axis of Vzz. These counts move charge from anions to cations, so they compare only between sites with like neighbours, and to about 0.03 electron. A positive imbalance makes Vzz more positive, but uneven p orbitals, which aren't counted, often outweigh it.", "At Mg1, Mg2 and Ga, a coarser mesh of k-points may change the gradient by up to a quarter, or by 0.04 × 10²¹ V/m² where it is small.", "Where the asymmetry is near 1, Vzz's sign and axis say little."]}, "run_times": {"this_property": ["r²SCAN single point with electric field gradients (11 atoms, 1,080 k-points): 16 s on 16 vCPUs (AMD EPYC).", "r²SCAN single point with electric field gradients (11 atoms, 540 k-points): 27 s on 4 vCPUs (AMD EPYC).", "r²SCAN single point (11 atoms, 540 k-points): 57 s on 4 vCPUs (Intel Xeon).", "Together these used 9.9 vCPU-minutes."]}}